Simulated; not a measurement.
{"formula": "CoNSe", "space_group": "C2/m", "property": "infrared spectrum", "method": {"name": "r²SCAN+U+rVV10 (U = 2.3 eV on Co), from the harmonic vibrations at Γ and the Born charges, with those charges from Berry phases, and with the electronic permittivity in HSE06", "program": "dft", "known_error": "In our tests of r²SCAN on 200 measured infrared and Raman lines of 41 crystals, half of the frequencies were within 1.6% and nine in ten within 7%, soft ones worst, but no intensity was compared with a measurement; none of those tests was on a magnet or was in r²SCAN+U+rVV10."}, "notes": ["By symmetry, the optical modes are 5Ag + 4Bg, seen in Raman spectra alone; and 2Au + 4Bu, seen in infrared spectra alone.", "Only a few kinds of bond are examined in naming a mode's motion, so it may also stretch others.", "The lines are at their harmonic, transverse frequencies. Stability away from Γ wasn't calculated. Intensities are areas, averaged over directions and for a mole of the formula as it's written. A relative one has the largest as 100, and is null where symmetry forbids the line. Brackets give the direction of the field that is absorbed. Only the main shares of the kinetic energy are given.", "HSE06, or a U, can also open a gap in a crystal that is really a metal, and an insulator's response then doesn't apply to it.", "The remaining notes are on the crystal's structure and ground state.", "r²SCAN+rVV10 can give a metal moments that are too large, or that the real one lacks, and can choose the wrong order.", "r²SCAN puts the magnetic metals Cr, Fe and Co too low in energy beside many of their compounds, so this crystal's energy above the hull may be too high."], "caution": "Some of these results are doubtful; see the notes after them.", "values": {"infrared_active_lines": 6, "strongest_line_cm-1": 197, "its_intensity_km_per_mol": 161, "total_intensity_km_per_mol": 326, "highest_polar_longitudinal_frequency_cm-1": 264, "lines": [{"frequency_cm-1": 82, "symmetry": "Bu (⊥ b)", "relative_intensity": 0, "raman_active": false, "kinetic_energy": "N 91%", "motion": "shifts N₂ groups"}, {"frequency_cm-1": 84, "symmetry": "Bg", "relative_intensity": null, "raman_active": true, "kinetic_energy": "Se 67%, Co 26%"}, {"frequency_cm-1": 84, "symmetry": "Bu (⊥ b)", "relative_intensity": 1, "raman_active": false, "kinetic_energy": "N 91%", "motion": "shifts N₂ groups"}, {"frequency_cm-1": 86, "symmetry": "Au (∥ b)", "relative_intensity": 1, "raman_active": false, "kinetic_energy": "N 90%", "motion": "shifts N₂ groups"}, {"frequency_cm-1": 88, "symmetry": "Ag", "relative_intensity": null, "raman_active": true, "kinetic_energy": "Se 66%, Co 24%"}, {"frequency_cm-1": 119, "symmetry": "Ag", "relative_intensity": null, "raman_active": true, "kinetic_energy": "N 90%", "motion": "turns N₂ groups"}, {"frequency_cm-1": 122, "symmetry": "Bg", "relative_intensity": null, "raman_active": true, "kinetic_energy": "N 93%", "motion": "turns N₂ groups"}, {"frequency_cm-1": 163, "symmetry": "Bg", "relative_intensity": null, "raman_active": true, "kinetic_energy": "Co 100%", "motion": "stretches Co–Se"}, {"frequency_cm-1": 174, "symmetry": "Ag", "relative_intensity": null, "raman_active": true, "kinetic_energy": "Se 100%"}, {"frequency_cm-1": 197, "symmetry": "Bu (⊥ b)", "relative_intensity": 100, "raman_active": false, "kinetic_energy": "Co 55%, Se 44%", "motion": "stretches Co–Se"}, {"frequency_cm-1": 199, "symmetry": "Au (∥ b)", "relative_intensity": 96, "raman_active": false, "kinetic_energy": "Co 55%, Se 44%", "motion": "stretches Co–Se"}, {"frequency_cm-1": 229, "symmetry": "Bg", "relative_intensity": null, "raman_active": true, "kinetic_energy": "Co 70%, Se 29%", "motion": "stretches Co–Se"}, {"frequency_cm-1": 230, "symmetry": "Ag", "relative_intensity": null, "raman_active": true, "kinetic_energy": "Co 71%, Se 29%", "motion": "stretches Co–Se"}, {"frequency_cm-1": 260, "symmetry": "Bu (⊥ b)", "relative_intensity": 5, "raman_active": false, "kinetic_energy": "Co 57%, Se 43%", "motion": "stretches Co–Se"}, {"frequency_cm-1": 2389, "symmetry": "Ag", "relative_intensity": null, "raman_active": true, "kinetic_energy": "N 100%", "motion": "stretches N–N"}]}, "structure": {"cell": {"a": 5.39, "b": 5.195, "c": 8.687, "beta": 104.33}, "sites": [["Co", "4g", 0, 0.257, 0], ["N", "4i", 0.0994, 0, 0.5353], ["Se", "4i", 0.3053, 0, 0.1705]], "relaxed_in": "r²SCAN+rVV10", "starting_structure": "a calculated one from the Alexandria database"}, "ground_state": {"method": "r²SCAN+rVV10", "program": "dft", "energy_above_hull_meV_per_atom": 97, "magnetic_order": "antiferromagnetic"}, "notes_on_the_results": {"notes": ["In r²SCAN+rVV10 the gap is under 0.3 eV, so the crystal was relaxed again in r²SCAN+U+rVV10, with a U of 2.3 eV on Co. These results are for that crystal, and the structure that is given is the one from which it began. The new cell is 11.8% larger, and its gap on the k-mesh is 1.36 eV. In our tests HSE06's electronic permittivity was 5% below the measured one in MnO, and 7 to 25% below PBEsol+U's in four oxides.", "The second strongest line, at 199 cm⁻¹, is 96% as strong as the strongest, so a small error could make them change places.", "The Born charges, as means over directions and each element's atoms, are 1.75 for Co, −0.05 for N and −1.70 for Se. A line's dipole needn't follow from the mean Born charges, since their principal values run from 0.49 to 2.40 for Co and from −2.33 to −0.49 for Se.", "In r²SCAN+U+rVV10 the crystal relaxed again into space group I4/mmm, with a volume 12% larger than the given structure's. So the given structure's own values may differ.", "The crystal has no gap in r²SCAN+rVV10, and a separate run found one of 0.96 eV in HSE06. That gap is from a start with the d or f orbitals filled another way, which ends 17 meV per atom below the usual start, with no atom moved. A run from such a start needn't keep the magnetic order.", "The remaining notes are on the crystal's structure and ground state.", "A non-collinear magnetic order, of which none was calculated, is likely to be lower.", "In its magnetic order, a distortion shifts atoms by up to 0.01 Å, which is averaged out in the structure that is given."]}, "run_times": {"this_property": ["r²SCAN+U+rVV10 single point, 2 runs (24 atoms, 24 k-points, spin-polarised): 12 to 19 s each on 16 vCPUs.", "r²SCAN+U+rVV10 single point, 2 runs (24 atoms, 12 k-points, spin-polarised, light settings): 32 s each on 4 vCPUs (Intel Xeon).", "r²SCAN+U+rVV10 search for the lowest filling of the orbitals, 2 runs (24 atoms, 6 k-points, spin-polarised, light settings): 49 s to 25 min each on 4 vCPUs (Intel Xeon).", "r²SCAN+U+rVV10 relaxation, 3 runs (24 atoms, spin-polarised): from 16 s (40 k-points, 2 steps) to 65 s (48 k-points, 15 steps) on 16 vCPUs (AMD EPYC), summing to 2.0 min.", "r²SCAN+U+rVV10 single point with band energies, 3 runs (24 atoms, 80 k-points, spin-polarised): from 21 s (bands at 20 k-points) to 80 s (bands at 30 k-points) on 16 vCPUs (AMD EPYC), summing to 2.4 min.", "r²SCAN+U+rVV10 finite-difference Γ-point phonons with their ground state (24 atoms, 48 k-points, spin-polarised): 12 min on 16 vCPUs (AMD EPYC).", "r²SCAN+U+rVV10 single point with Berry-phase polarisation, 19 runs (24 atoms, 140 k-points, spin-polarised): 29 s to 8.9 min each on 16 vCPUs, summing to 68 min.", "HSE06 single point (24 atoms, 20 k-points, spin-polarised): 59 min on 16 vCPUs (AMD EPYC).", "HSE06 DFPT permittivity and Born charges with their ground state (24 atoms, 20 k-points, further k-points of its own for the field's response, spin-polarised): 23 min on 32 vCPUs (Intel Xeon).", "Together these used 53 vCPU-hours."]}}